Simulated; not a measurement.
{"formula": "BiAsO4", "space_group": "P2_1/c", "property": "point defect", "of": {"defect": "interstitial As"}, "method": {"name": "r²SCAN supercell at one k-point, searched from several starting structures in PBEsol, corrected for its size, and set against HSE06's band edges", "program": "VASP 6.6.1, with our DFT code for the band edges and the permittivity, and pydefect 0.10.1 for the correction"}, "notes": ["Charges from +5 to −1 were calculated, in a supercell of 72 atoms whose images lie 9.9 Å apart. There, at one mean-value k-point, away from Γ, VASP relaxed 26 defect structures with PBEsol, and then, with r²SCAN, the best at each charge that the defect held. A relaxation stops, often at its first step in the second functional, once it is predicted to gain under 4 meV more in the first or 8 meV in the second, and that gain is counted. One that runs out of steps may have up to 50 meV left. The size correction (after Kumagai and Oba) uses a static permittivity of 23 to 73 by axis.", "The remaining notes are on the crystal's structure and ground state.", "With spin–orbit coupling a gap in r²SCAN is usually too narrow, so it needn't be nearer the real one than the gap without."], "caution": "Some of these results are doubtful; see the notes after them.", "structure": {"cell": {"a": 6.744, "b": 7.206, "c": 8.301, "beta": 126.66}, "sites": [["Bi", "4e", 0.1971, 0.1323, 0.2824], ["As", "4e", 0.3137, 0.6636, 0.202], ["O", "4e", 0.1347, 0.6433, 0.6124], ["O", "4e", 0.1629, 0.5035, 0.2372], ["O", "4e", 0.3599, 0.6018, 0.0267], ["O", "4e", 0.3878, 0.2076, 0.1084]], "relaxed_in": "r²SCAN", "starting_structure": "a measured one from the Crystallography Open Database"}, "values": {"host_band_gap_eV": 4.82, "stable_charges": [5, 3, 1, 0, -1], "transition_levels": [{"charges": "+5/+3", "above_valence_band_eV": 1.58, "below_conduction_band_eV": 3.24}, {"charges": "+3/+1", "above_valence_band_eV": 2.94, "below_conduction_band_eV": 1.88}, {"charges": "+1/0", "above_valence_band_eV": 3.01, "below_conduction_band_eV": 1.81}, {"charges": "0/-1", "above_valence_band_eV": 3.32, "below_conduction_band_eV": 1.5}], "formation_energy_with_fermi_level_at_valence_band_top_eV": {"+5": -8.21, "+4": -5.8, "+3": -5.06, "+2": -1.3, "+1": 0.82, "0": 3.83, "-1": 7.14}, "formation_energy_with_fermi_level_in_mid_gap_eV": 2.17, "growth_for_these_energies": {"favours_the_defect": "most", "chemical_potentials_from_elements_at_0_K_eV": {"As": -0.38}, "in_equilibrium_with": ["solid As₂O₃ from the Materials Project", "solid BiAsO₃ (structure by analogy)"]}, "opposite_growth": {"chemical_potentials_from_elements_at_0_K_eV": {"As": -2.56}, "in_equilibrium_with": ["O₂ gas at 1000 K and 1 bar", "solid Bi₂₄O₃₃(AsO₄)₂ (structure by analogy)"], "adds_to_formation_energy_eV": 2.18}, "unpaired_electrons": {"+5": 0, "+3": 0, "+1": 0, "0": 1, "-1": 0}, "capture_of_a_carrier": {"charge_before": 0, "captures": "hole", "zero_phonon_line_eV": 3.01, "relaxation_energy_eV": 1.34, "mean_phonon_energy_meV": 41, "huang_rhys_factor": null, "classical_barrier_to_nonradiative_capture_eV": 0.52, "emission_peak_if_radiative_eV": 1.67, "emission_width_at_300_K_eV": 0.68}}, "ground_state": {"method": "r²SCAN", "program": "our DFT code", "energy_above_hull_meV_per_atom": 0, "magnetic_order": "none"}, "notes_on_the_results": {"notes": ["Aligned by the mean electrostatic potential, HSE06's valence-band top lies 0.63 eV below r²SCAN's, and its conduction-band bottom 0.27 eV above r²SCAN's, whose gap is 3.92 eV with the supercell's settings. These values leave out spin–orbit coupling, which narrows the ground state's gap by 0.48 eV. Unless it is said below, a deep level stays put while those edges move, so its depth changes by that edge's shift.", "The level (+5/+3) takes more than one electron at once (negative U), and there the charge +4 lies 0.84 eV higher. The level (+3/+1) takes more than one electron at once (negative U), and there the charge +2 lies 0.82 eV higher.", "At a charge of +3, it has 3 O at 1.84 to 1.91 Å. At a charge of +1, it has 3 O at 1.70 to 1.93 Å, and one O atom has moved 1.1 Å off its site. At a charge of +5, it has 6 O at 1.78 to 1.91 Å, and 5 O atoms have moved 0.6 to 0.9 Å off their sites. At a charge of 0, with one unpaired electron and 59% of the atoms' spin on one As, it has 2 O at 1.76 to 2.04 Å, and one O atom has moved 1.0 Å off its site. At a charge of −1, it has 1 O at 1.84 Å, and one O atom has moved 1.0 Å off its site.", "From its element at 0 K, whatever else that would form, it costs 0.38 eV less.", "At a charge of 0 the defect can capture a hole from the valence-band top, which frees 3.01 eV. The atoms then move, by 19.3 amu^½ Å in mass-weighted distance, and give 1.34 eV to phonons, so the emission peaks at 1.67 eV. Of that relaxation, 0.35 eV is the correction for the cell's size, mostly for the ions' polarisation beyond it. The motion and its forces are only those within the cell. By the forces that set off that motion, the phonons' mean energy is 41 meV, and so the Huang–Rhys factor is 33. That makes the band 0.55 eV wide at half its height in the cold, and 0.68 eV at 300 K. The two states' parabolas cross 0.52 eV up, which is the classical barrier to capture without light. Any error in HSE06's gap passes into these energies. Stiff modes rule the phonons' mean energy, and far softer ones the atoms' motion, so that Huang–Rhys factor can't be trusted. The hole is taken from its band's edge, though by this method it first traps itself in this crystal, by 0.53 eV, which would lower the zero-phonon line by as much. In our tests in GaN, this method's emission peaks were 0.15 to 0.9 eV too low.", "At a charge of +5 the correction for the cell's size is 1.9 eV. It takes the charge as a point, and hasn't been tested here at so high a charge, so what rests on that state is less sure than usual.", "O₂ is taken as no richer than at 1000 K and 1 bar, and all else is at 0 K. With the Fermi level less than 1.69 eV above the valence-band top its energy is below zero, so it would form until it had pushed the Fermi level back.", "The size correction reaches 1.9 eV, so the energy at a charge of +5 is less sure. Each charge's spin was chosen at a k-point that splits degenerate levels, and in PBEsol unless another came close there, so a higher one may be the true one. Only its likeliest places were calculated, so a lower one may have been missed. Only the nearest neighbours are listed, so longer bonds may be left out. In such a compound of Bi, HSE06's gap may be too wide as well as too narrow, and the levels' depths err with it. The edges' error also passes into the formation energies of charged states, and of those with a shallow or localised carrier.", "Another form of this crystal is 1 meV per atom lower, so this one may be unstable to a distortion that this supercell can't hold.", "The remaining notes are on the crystal's structure and ground state.", "Without spin–orbit coupling, a wide gap in r²SCAN of an oxide of Bi is typically within about 10% of the measured edge of absorption."], "on_the_method": {"known_error": "This sort of defect wasn't checked systematically, but donors' levels deeper than 0.1 eV were 0.4 eV from measured ones on average, and anion vacancies' 0.6 eV; formation energies were 0.5 eV off for Schottky and Frenkel pairs, nearly all in halides, and a like calculation of neutral oxygen vacancies was 0.8 eV off."}}, "run_times": {"this_property": ["Our DFT code, r²SCAN single point (24 atoms, 36 k-points): 14 s on 4 vCPUs (AMD EPYC).", "Our DFT code, HSE06 single point with band energies (24 atoms, 20 k-points, bands at 5 k-points): 2.2 min on 16 vCPUs (AMD EPYC).", "Our DFT code, r²SCAN single point with band energies (24 atoms, 60 k-points, bands at 4 k-points): 23 s on 4 vCPUs (AMD EPYC).", "Our DFT code, r²SCAN DFPT Γ-point phonons, permittivity and Born charges with their ground state (24 atoms, 36 k-points, further k-points of its own for the field's response): 76 s on 16 vCPUs (AMD EPYC).", "pydefect, finite-size charge corrections, 32 runs: 2 to 3 s each on 4 vCPUs (AMD EPYC), summing to 76 s.", "Its runs, timed or not, include those on the perfect crystal, and any on an element, but not those behind its hull of competing phases."]}}